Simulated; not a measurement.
{"formula": "Zn2NpI8", "space_group": "C2/m", "property": "Bader charges", "method": {"name": "r²SCAN+rVV10, with Bader's analysis of the density", "program": "our DFT code", "known_error": "In our tests on over 100 crystals, our DFT code's and VASP's mean charges of an element differed by 0.01 e in the median, and by about 0.3 e at most, in perchlorates, where our DFT code's match a calculation with all the electrons."}, "notes": ["A Bader charge is not an oxidation state: in a salt it's usually smaller, and in an alloy it also counts how the atoms share the space.", "Our own script averages the atoms' charges, and gives any maximum of the density on a bond between two like atoms of a non-metal or metalloid to those atoms.", "The values leave out spin–orbit coupling.", "The remaining notes are on the crystal's structure and ground state.", "A partly filled 5f shell has several states in r²SCAN, and a calculation can end in one that is up to 0.1 eV per atom above the lowest, with another gap and another ranking of the magnetic orders.", "The ground state's moments on neptunium are the spins alone, without the orbital moments that spin–orbit coupling brings. The real moments on neptunium, and their order, may be quite different, or they may vanish.", "r²SCAN puts the filled 5f levels of neptunium too high and the empty ones too low, so the real gap may be much wider than r²SCAN's, as it was by 1.5 to 2 eV in our tests of three dioxides.", "r²SCAN+rVV10 can choose the wrong magnetic order, or give one to a crystal that really has none."], "caution": "The crystal's structure or ground state is in some doubt; see the notes after the results.", "structure": {"cell": {"a": 14.69, "b": 8.608, "c": 6.902, "beta": 91.46}, "sites": [["Zn", "4i", 0.179, 0, 0.6235], ["Np", "2a", 0, 0, 0], ["I", "4i", 0.1749, 0, 0.2385], ["I", "4i", 0.3422, 0, 0.7341], ["I", "8j", 0.0824, 0.2422, 0.7451]], "relaxed_in": "r²SCAN+rVV10", "starting_structure": "a calculated one from the Alexandria database"}, "values": {"mean_charges_e": {"Zn": 0.79, "Np": 1.89, "I": -0.43}, "mean_basin_volumes_Å3": {"Zn": 15.4, "Np": 21.3, "I": 47.8}}, "ground_state": {"method": "r²SCAN+rVV10", "program": "our DFT code", "energy_above_hull_meV_per_atom": 54, "magnetic_order": "antiferromagnetic", "kind_of_order_is_decided_in_this_method": false}, "notes_on_the_results": {"notes": ["The remaining notes are on the crystal's structure and ground state.", "The crystal's relaxation moved far from the starting structure.", "The ground state's band edges weren't searched for again with spin–orbit coupling, so its gap with that may be too wide.", "Its orders lie further apart than couplings of spins could put them, mostly by their fillings of the 5f orbitals, so the order is in doubt."]}, "run_times": {"this_property": ["Our DFT code, r²SCAN+rVV10 single point with Bader charges (22 atoms, 60 k-points, spin-polarised): 30 min on 16 vCPUs (Intel Xeon)."]}}